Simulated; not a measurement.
{"formula": "PaSi2", "space_group": "P6/mmm", "property": "orbital make-up of the electronic states", "method": {"name": "r²SCAN, with Löwdin's projections of the states", "program": "our DFT code", "known_error": "In our tests on 61 crystals, our DFT code and VASP agreed within 0.05 eV on a centre and 1 point on a share nine times in ten, but another choice of orbitals often changes a share by 10 to 60% of itself, and typically moves a centre by 0.1 eV, or by 0.3 for an early metal's d and 0.7 for a metal's p."}, "notes": ["Our DFT code projects the states on free atoms' orbitals, made orthogonal by Löwdin's method, and our own script averages over energy, so counts and shares are approximate.", "A shell's centre is the mean energy of the middle 80% of its filled states, over all its element's atoms, and its marks are the means around their 10% and 90% points. Its count includes its share of the bonds, so a formally empty shell has one too.", "Energies are from the Fermi level, and states are counted down to −12 eV, or −17 for Pa 6d and Si 3p. A shell may have gaps between its marks, so its centre is a mean and needn't be a level. Weight in a distant band can pull a mark far out, and the centre too.", "In reality the 5f states of Pa are much changed by spin–orbit coupling and by correlation, which are left out, so their figures are only a rough guide.", "Densities of states are of both spins, and are converged to about 5%, except beside narrow peaks and in dips. Those at the Fermi level are averaged over about 0.1 eV, so beside a steep edge they take in its tail.", "The rest of the states lies in shells that aren't named, such as most elements' outer s, or in no orbital, as between the atoms. Most metals' empty p shells aren't projected on, so their neighbours' counts and shares take in part of that weight.", "The d shell of Pa is wide enough to take in part of the neighbours' states, so its weight in the filled states and at the Fermi level can be too high.", "The remaining notes are on the crystal's structure and ground state.", "Few compounds of Pa have been made, so a missing competing phase is likelier than usual.", "DFT can miss strong correlation in the 5f bands of protactinium, so the real states at the Fermi level may be quite different."], "structure": {"cell": {"a": 4.035, "c": 3.925}, "sites": [["Pa", "1a", 0, 0, 0], ["Si", "2d", "1/3", "2/3", 0.5]], "relaxed_in": "r²SCAN", "starting_structure": "a calculated one, made by putting other elements into a structure from the Materials Project or the Crystallography Open Database and relaxing it with the learned potential PET-OMat"}, "values": {"filled_shells": {"Pa 6d": {"electrons_per_atom": 3.2, "centre_eV": -3.47, "lower_mark_eV": -9.4, "upper_mark_eV": -0.7}, "Pa 5f": {"electrons_per_atom": 1.8, "centre_eV": -0.96, "lower_mark_eV": -4.1, "upper_mark_eV": -0.1}, "Si 3p": {"electrons_per_atom": 2.6, "centre_eV": -4.12, "lower_mark_eV": -8.4, "upper_mark_eV": -1.2}}, "states_at_the_fermi_level_per_eV_per_atom": 0.93, "mean_states_per_eV_per_atom_in_ranges_from_the_fermi_level": {"−1.5 to 0 eV": 0.66, "−0.3 to 0 eV": 0.85, "0 to 0.3 eV": 1.0, "0 to 1.5 eV": 2.28}, "shares_at_the_fermi_level_percent": {"Pa 5f": 64, "Pa 6d": 15, "Si 3p": 14, "the rest": 7}, "states_at_the_fermi_level_per_eV_per_atom_of_its_element": {"Pa 6d": 0.42, "Pa 5f": 1.81, "Si 3p": 0.19}}, "ground_state": {"method": "r²SCAN", "program": "our DFT code", "energy_above_hull_meV_per_atom": 0, "magnetic_order": "none"}, "notes_on_the_results": {"notes": ["Within 1.5 eV of the Fermi level the density of states, per eV and atom and averaged over about 0.1 eV, is highest (3.80) at +1.15 eV. Within 1.5 eV of the Fermi level it is lowest (0.17) at −1.45 eV."]}, "run_times": {"this_property": ["Our DFT code, r²SCAN single point with density of states (3 atoms, 900 k-points, 6,137-point k-mesh for the density of states): 17 s on 4 vCPUs (Intel Xeon)."]}}